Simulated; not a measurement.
{"formula": "ZrO2", "space_group": "P2_1/c", "property": "core-level shift in X-ray photoemission", "of": {"line": "Zr 3d", "reference": "zirconium, in space group 194"}, "method": {"name": "r²SCAN without spin–orbit coupling, with a core electron taken out of one atom in a supercell of 48 atoms, and the valence electrons relaxed (ΔSCF). Our own script subtracts the reference crystal's result", "program": "VASP 6.6.1, with our DFT code and pydefect 0.10.1 for a charged supercell's images", "known_error": "In our tests on 16 lines of oxides with a gap, 11 shifts were 0.4 to 1.5 eV above the measured ones, by 1.1 on average, and the others, which were Ti's and those of the narrow-gap Bi₂O₂Se, were up to 0.8 below them."}, "notes": ["The hole leaves the supercell charged. The screening part includes a correction of +0.52 eV for its periodic images, with the electrons' permittivity of 4.6 to 5.0 that our DFT code gives in r²SCAN.", "Counted from the valence band's top, as the known error's measurements of such crystals are too, a shift tells as much of that top as of the atom's charge. Counted from the Fermi level, as most spectra are, the line would lie higher by up to that top's real distance from the conduction band. The top is r²SCAN's, whose error differs between kinds of state, so a small shift between two crystals with unlike tops may be the functional's.", "A positive shift is a higher binding energy than the reference's. The initial-state part is from the level's depth in the ground state, and the screening part is positive where the hole is screened less well than in the reference. Satellites, vibrations and surfaces are left out.", "The level's depth is from the crystal's own cell, and the screening part from two runs of the supercell with the same settings, with the hole and without. There the hole's atom is a species of its own, and the others may have softer PAW files.", "The reference was calculated at its measured structure.", "The remaining notes are on the crystal's structure and ground state.", "The gap in r²SCAN is typically 20 to 30% too narrow, by our tests."], "values": {"binding_energy_from_the_valence_band_top_eV": 179.62, "binding_energy_shift_eV": 0.82, "initial_state_part_eV": -1.29, "screening_part_eV": 2.11, "counted_from": "the valence band's top", "reference_counted_from": "the Fermi level"}, "structure": {"cell": {"a": 5.154, "b": 5.225, "c": 5.332, "beta": 99.41}, "sites": [["Zr", "4e", 0.2239, 0.0422, 0.2903], ["O", "4e", 0.0503, 0.7427, 0.5222], ["O", "4e", 0.4313, 0.1674, 0.6551]], "relaxed_in": "r²SCAN", "starting_structure": "a measured one from the Crystallography Open Database"}, "ground_state": {"method": "r²SCAN", "program": "our DFT code", "energy_above_hull_meV_per_atom": 0, "magnetic_order": "none"}, "run_times": {"this_property": ["Our DFT code, r²SCAN DFPT permittivity and Born charges with their ground state (12 atoms, 72 k-points, further k-points of its own for the field's response): 9 s on 16 vCPUs (Intel Xeon).", "pydefect, image-charge correction: 2 s on 4 vCPUs (Intel Xeon).", "Its runs, timed or not, include those on its reference."]}}